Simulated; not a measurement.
{"formula": "HfRhIn", "space_group": "P-62m", "property": "Bader charges", "method": {"name": "r²SCAN, with Bader's analysis of the density", "program": "our DFT code", "known_error": "In our tests on over 100 crystals, our DFT code's and VASP's mean charges of an element differed by 0.01 e in the median, and by about 0.3 e at most, in perchlorates, where our DFT code's match a calculation with all the electrons."}, "notes": ["Sites are numbered by element in the order of the structure's list, and are given only where an element's atoms differ by 0.05 e or more.", "A Bader charge is not an oxidation state: in a salt it's usually smaller, and in an alloy it also counts how the atoms share the space.", "Our own script averages the atoms' charges, and gives any maximum of the density on a bond between two like atoms of a non-metal or metalloid to those atoms.", "Electrons between the atoms, as in an electride, count as an atom's unless the density has a maximum there.", "The values leave out spin–orbit coupling."], "caution": "The crystal's structure or ground state is in some doubt; see the notes after the results.", "structure": {"cell": {"a": 7.636, "c": 3.28}, "sites": [["Hf", "3f", 0.3903, 0, 0], ["Rh", "1a", 0, 0, 0], ["Rh", "2d", "1/3", "2/3", 0.5], ["In", "3g", 0.7218, 0, 0.5]], "relaxed_in": "r²SCAN", "starting_structure": "a calculated one from the Alexandria database"}, "values": {"mean_charges_e": {"Hf": 1.59, "Rh": -1.51, "In": -0.07}, "charges_of_unlike_sites_e": {"Rh1": -1.23, "Rh2": -1.66}, "mean_basin_volumes_Å3": {"Hf": 14.5, "Rh": 21.7, "In": 19.0}}, "ground_state": {"method": "r²SCAN", "program": "our DFT code", "energy_above_hull_meV_per_atom": 46, "magnetic_order": "ferromagnetic", "kind_of_order_is_decided_in_this_method": false}, "notes_on_the_results": {"notes": ["The remaining notes are on the crystal's structure and ground state.", "The magnetic order is undecided, since the lowest states are too close to rank with confidence. DFT often gives a metal weak moments that the real one lacks, so this one's may not be real."]}, "run_times": {"this_property": ["Our DFT code, r²SCAN single point with Bader charges (9 atoms, 720 k-points, spin-polarised): 2.8 min on 4 vCPUs (Intel Xeon)."]}}